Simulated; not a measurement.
{"formula": "LaRh", "space_group": "Cmcm", "property": "relaxed structure and ground state", "method": {"name": "r²SCAN", "program": "VASP 6.6.1", "in_general": "The crystal is relaxed with density functional theory in VASP, a plane-wave PAW code, using r²SCAN, a meta-GGA functional, with spin. DFT starts from a learned potential's guess (PET-MAD or PET-OMat) where that lies near the starting structure, and from the starting structure too where the guess goes far. A few collinear magnetic orders are tried wherever a moment survives, and the relaxation keeps the starting symmetry unless such an order lowers it. All this is at 0 K, for perfectly ordered crystals, without zero-point energy, spin–orbit coupling, a Hubbard U or long-range dispersion forces. VASP gives the energies, forces and stresses, and our own optimiser moves the atoms and the cell, with the stress corrected for the finite cutoff."}, "values": {"volume_Å3_per_atom": 23.6, "density_g_per_cm3": 8.51, "formation_energy_eV_per_atom": -0.772, "cohesive_energy_eV_per_atom": 5.45, "band_gap_eV": 0.0, "magnetic_order": "none"}, "structure": {"cell": {"a": 3.968, "b": 11.504, "c": 4.136}, "sites": [["La", "4c", 0, 0.1383, 0.25], ["Rh", "4c", 0, 0.4118, 0.25]], "relaxed_in": "r²SCAN", "starting_structure": "a calculated one from the Materials Project", "before_relaxation": {"space_group": "Cmcm", "cell": {"a": 3.965, "b": 11.485, "c": 4.148}, "sites": [["La", "4c", 0, 0.1386, 0.25], ["Rh", "4c", 0, 0.4116, 0.25]]}}, "notes_on_the_results": {"notes": ["Relaxed LaRh: space group Cmcm, 4 atoms in the primitive cell, 23.60 Å³ per atom, 8.51 g/cm³", "Neighbours: La has 7 Rh (4 at 2.92, 1 at 3.15 and 2 at 3.28 Å) and 8 La (2 at 3.80, 4 at 3.85 and 2 at 3.97 Å). Rh has 2 Rh at 2.90 Å and 7 La (4 at 2.92, 1 at 3.15 and 2 at 3.28 Å).", "Formation energy: −0.772 eV per atom, from double hcp La (space group P6_3/mmc) and fcc Rh (space group Fm-3m).", "Cohesive energy: 5.45 eV per atom, from free atoms. The elements' own are La 3.93, Rh 5.42. These all leave out spin–orbit coupling, which usually lowers a free atom's energy more than a bound one's, and so would probably lower the crystal's cohesive energy by up to about 0.13 eV per atom.", "Magnetism: no moments. No lower state came from starting with parallel spins.", "Band gap (r²SCAN): none, so it is a metal. The density of states at the Fermi level, averaged over about 0.1 eV, is 0.33 per eV per atom."]}, "run_times": {"this_calculation": ["VASP, r²SCAN single point, 3 runs (4 atoms, light settings): from 68 s (75 k-points, spin-polarised) to 2.5 min (240 k-points, spin-polarised) on 4 vCPUs (AMD EPYC), summing to 5.0 min.", "The learned potential PET-OMat, finite-difference Hessian to precondition DFT's relaxation, 2 runs (4 atoms): 8 to 9 s each on 4 vCPUs (Intel Xeon).", "VASP, r²SCAN relaxation (4 atoms, 200 k-points, 4 steps): 6.7 min on 4 vCPUs (AMD EPYC).", "VASP, r²SCAN relaxation (4 atoms, 1,200 k-points, 4 steps): 12 min on 16 vCPUs (AMD EPYC).", "VASP, r²SCAN single point with band energies (4 atoms, 480 k-points, bands at 238 k-points): 2.9 min on 16 vCPUs (Intel Xeon).", "Together these used 4.8 vCPU-hours."]}}